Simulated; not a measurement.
{"material": "amorphous SiO₂/largely crystalline HfO₂ with an oxide layer of Sm, at 3.6×10¹⁴ cations/cm²", "family": "thinner and thicker dipole layers between amorphous silica and largely crystalline hafnia", "design": {"dopant": "Sm", "codopant": null, "share": 50, "cations": 4}, "added_cations_1e14_per_cm2": {"Sm": 3.63}, "method": "Learned potentials made this structure. NEP89 quenched the two films, and PET-MAD relaxed them, and then, with every mass set to 25 u, melted the middle of the stack at 5000 K, held it at 3200 K for 4.5 ps, cooled it to 1400 K in 9 ps and then to 100 K, and relaxed it. r²SCAN in our DFT code at 500 eV (PAW, Γ point, dipole correction) then relaxed it for up to 12 steps, towards 0.12 eV/Å. Atoms tagged 0 stayed where the potentials put them, and those tagged 2 moved as one body. The undoped stacks' and crystalline oxides' values were calculated beforehand in our DFT code, with the same PAW files. A threshold shift is the vacuum step of a blank, which is the same stack with a layer of HfO₂, less this stack's. The learned potential is poor for open 4f shells, so it melted Y in place of Sm, and only the DFT relaxation tells the two apart. There Sm is trivalent, with its 4f electrons held in the core, so their levels are left out of the gap. The blank's layer has as many cations as this one. What HSE06 adds to the blank is taken from a blank with eight. No cell was tested for whether bonds still join the silica to the hafnia.", "check_against_measurements": "At this dose the method failed its check. With La, Al and Y, mean shifts from the blank were 0.165 V off, where predicting no shift gives 0.166, though the three came out in the measured order. From the stack with no layer, which wasn't the check's zero, they were 0.05 V off. The measured values were interpolated or scaled from other doses, and the other elements and quantities are unchecked at this one. No measured shift was compared for Sm.", "limits": "There is no silicon channel, gate metal or fixed charge, and the layer was put at the interface by hand. The potentials have no explicit long-range electrostatics. PET-MAD's energies favour large dipoles more than r²SCAN's do, so it probably exaggerates differences between layers. The slab's free faces can set its gap. The melt's height is fixed by an assumed volume for each oxide, which the added thickness mostly repeats.", "note": "This is one small glass. Its step scatters from glass to glass by 0.6 to 1.2 V, depending on the layer, so only the mean of many is a prediction. A state's shares are as our DFT code divides it among the atoms, and another division would give other shares.", "caution": "Some of these results are doubtful; see the notes after them.", "zero_of_the_shifts": "The blank only adds HfO₂ to HfO₂, which should shift nothing, yet its vacuum step lies 0.21 ± 0.05 V from that of the stack with no layer, for an unknown cause. So the zero of these shifts is unsure by about that much, and those from the blank were mostly more negative than the measured ones.", "threshold_shift_of_all_cells_V": {"mean": -0.344, "standard_error": 0.074, "cells": 128, "mean_from_the_stack_with_no_layer": -0.13}, "r2SCAN": {"vacuum_step_hafnia_less_silica_eV": -1.289, "slab_gap_eV": 3.805, "highest_filled_state_shares": {"O": 0.95, "Si": 0.01, "Hf": 0.01, "Sm": 0.02}, "lowest_empty_state_shares": {"O": 0.39, "Si": 0.0, "Hf": 0.61, "Sm": 0.0}, "threshold_shift_V": -0.498, "largest_force_left_eV_per_angstrom": 0.73, "dopants": {"Sm": {"effective_coordination_number": 4.85, "oxygen_bond_angstrom": 2.285, "share_of_its_oxygens_on_Si": 0.39, "share_of_its_oxygens_on_Hf": 0.72}}, "Si_O_Si_bridges": 43, "oxygens_on_one_Si": 9, "O_O_bonds": 0}, "structure_from_the_learned_potentials": {"cell_angstrom": [10.5, 10.5, 28.0], "elements": "O O O O O Si Si O Si Si Si Si O O O O O O Si O O O Si O Si Si O Si Si O O O O O O Si O O O O Si O O O O Si Si Si O O O Si Si Si O O O O O O O Si O O O Si O O Si Si O O Hf O O O Hf Hf O O O O Hf O O Hf O O Hf O Hf O O O Hf O O O O O Hf Hf O O O O O O O Hf O O O O O O O Hf Hf Hf Hf O O O O O Hf O O Hf Hf O O Hf Hf O O Hf Hf O Hf Hf O O O Sm Sm Sm O Sm O O O O", "tags": "0001110111010010110000111011001110100011000101001010110000100111100011111221121121211121112222111222211222222112111211222111222222121121121112211111111111", "positions_angstrom": [[0.65, 7.372, 8.777], [7.923, 1.244, 9.005], [8.606, 9.774, 5.992], [4.802, 2.11, 11.871], [4.864, 9.49, 16.738], [7.748, 6.784, 10.197], [7.054, 9.508, 6.435], [6.405, 7.132, 11.067], [8.26, 2.768, 9.317], [5.918, 6.479, 12.497], [3.577, 5.791, 7.367], [1.326, 5.737, 15.345], [9.646, 9.429, 8.3], [1.666, 3.479, 5.44], [8.981, 7.838, 10.297], [0.365, 2.667, 7.538], [1.33, 4.031, 10.342], [2.239, 6.369, 11.344], [6.63, 6.561, 7.17], [2.725, 1.775, 7.062], [2.504, 6.864, 6.768], [7.392, 6.573, 8.615], [4.466, 3.604, 12.352], [3.945, 3.692, 13.828], [7.401, 4.153, 11.588], [6.426, 0.661, 8.743], [5.592, 0.414, 10.076], [0.44, 2.917, 11.077], [10.016, 9.482, 6.732], [9.395, 3.806, 5.668], [9.618, 2.808, 10.162], [8.238, 5.409, 10.981], [5.242, 10.162, 12.652], [0.58, 0.2, 6.549], [9.531, 1.163, 13.813], [1.262, 1.297, 7.552], [8.175, 3.65, 7.981], [7.003, 2.709, 5.741], [7.064, 3.229, 10.329], [8.056, 3.394, 12.839], [0.353, 3.848, 6.392], [1.536, 0.612, 8.98], [5.041, 6.431, 7.459], [3.177, 0.045, 11.008], [3.737, 4.37, 6.622], [2.752, 7.006, 12.786], [5.783, 1.675, 6.051], [3.136, 2.977, 6.056], [0.082, 3.364, 12.584], [4.432, 2.27, 5.324], [2.299, 8.511, 12.972], [7.929, 3.869, 6.394], [2.551, 5.103, 10.366], [1.658, 0.178, 10.504], [6.676, 9.743, 8.008], [6.801, 7.912, 6.265], [5.627, 1.62, 7.685], [6.175, 0.134, 5.609], [5.916, 4.682, 12.178], [0.434, 5.36, 7.008], [0.163, 8.031, 6.315], [10.244, 8.516, 9.518], [0.669, 9.367, 10.575], [7.014, 6.54, 13.624], [2.212, 6.098, 14.056], [0.928, 6.899, 7.221], [2.892, 5.455, 8.799], [7.207, 5.324, 6.284], [4.71, 0.521, 11.438], [9.416, 2.749, 13.541], [3.74, 4.299, 11.089], [3.248, 6.827, 19.031], [10.437, 2.939, 16.782], [1.545, 0.32, 20.664], [10.289, 8.426, 22.674], [6.791, 6.842, 19.028], [6.697, 8.264, 17.104], [3.292, 1.737, 21.147], [5.02, 6.97, 17.057], [0.876, 9.106, 18.107], [6.793, 0.367, 22.618], [1.416, 4.152, 15.732], [10.29, 6.986, 21.15], [6.673, 9.608, 18.588], [6.445, 4.2, 15.654], [8.375, 5.588, 18.512], [5.04, 8.1, 20.86], [3.332, 9.63, 18.67], [1.628, 0.422, 18.534], [8.723, 4.079, 17.241], [5.041, 9.573, 22.249], [8.552, 5.572, 20.664], [3.291, 0.368, 22.62], [8.538, 8.098, 20.862], [8.528, 0.073, 15.333], [3.304, 1.562, 19.061], [6.549, 4.289, 18.419], [6.787, 8.426, 22.676], [5.041, 2.851, 20.857], [6.793, 5.616, 22.619], [5.042, 4.323, 22.247], [1.675, 5.382, 18.569], [7.06, 9.193, 15.306], [10.294, 5.617, 22.624], [3.292, 5.618, 22.622], [3.292, 8.428, 22.674], [8.552, 0.32, 20.664], [1.544, 5.57, 20.665], [10.294, 0.366, 22.622], [0.03, 8.168, 16.586], [10.27, 1.22, 19.049], [8.542, 2.849, 20.862], [1.804, 6.502, 16.794], [8.819, 9.339, 17.211], [0.578, 3.809, 18.395], [1.541, 8.098, 20.863], [8.14, 6.775, 16.831], [3.299, 8.183, 17.319], [3.29, 6.988, 21.149], [6.789, 6.987, 21.15], [1.542, 9.573, 22.249], [10.335, 6.373, 15.304], [5.054, 1.81, 16.929], [9.48, 3.51, 14.95], [5.046, 0.324, 20.664], [10.293, 3.176, 22.671], [8.542, 9.572, 22.249], [6.79, 3.177, 22.673], [1.544, 2.849, 20.86], [1.544, 4.322, 22.249], [8.455, 0.292, 18.609], [3.294, 3.176, 22.673], [1.407, 1.523, 16.786], [5.004, 5.508, 18.508], [6.791, 1.739, 21.148], [10.263, 6.48, 18.833], [6.985, 1.399, 15.162], [8.545, 4.322, 22.248], [4.962, 0.411, 18.442], [6.884, 1.578, 18.909], [6.918, 2.799, 16.842], [10.293, 1.735, 21.147], [5.043, 5.573, 20.663], [3.427, 4.432, 17.906], [4.394, 6.825, 12.799], [1.632, 10.092, 14.205], [3.334, 2.837, 15.796], [8.14, 5.394, 15.084], [8.815, 1.462, 16.886], [5.276, 0.103, 14.758], [3.244, 0.95, 14.706], [2.058, 8.792, 15.867], [1.061, 1.43, 11.357], [10.17, 9.356, 15.024]]}, "structure_after_r2SCAN": {"cell_angstrom": [10.5, 10.5, 28.0], "elements": "O O O O O Si Si O Si Si Si Si O O O O O O Si O O O Si O Si Si O Si Si O O O O O O Si O O O O Si O O O O Si Si Si O O O Si Si Si O O O O O O O Si O O O Si O O Si Si O O Hf O O O Hf Hf O O O O Hf O O Hf O O Hf O Hf O O O Hf O O O O O Hf Hf O O O O O O O Hf O O O O O O O Hf Hf Hf Hf O O O O O Hf O O Hf Hf O O Hf Hf O O Hf Hf O Hf Hf O O O Sm Sm Sm O Sm O O O O", "tags": "0001110111010010110000111011001110100011000101001010110000100111100011111221121121211121112222111222211222222112111211222111222222121121121112211111111111", "positions_angstrom": [[0.65, 7.372, 8.777], [7.923, 1.244, 9.005], [8.606, 9.774, 5.992], [4.888, 2.129, 11.983], [4.882, 10.002, 16.761], [7.724, 6.861, 10.171], [7.054, 9.508, 6.435], [6.312, 7.195, 10.917], [8.262, 2.775, 9.328], [5.84, 6.619, 12.383], [3.577, 5.791, 7.367], [1.294, 6.204, 15.43], [9.646, 9.429, 8.3], [1.666, 3.479, 5.44], [8.954, 7.906, 10.295], [0.365, 2.667, 7.538], [1.459, 3.833, 10.242], [2.176, 6.147, 11.384], [6.63, 6.561, 7.17], [2.725, 1.775, 7.062], [2.504, 6.864, 6.768], [7.392, 6.573, 8.615], [4.519, 3.682, 12.23], [3.85, 3.964, 13.604], [7.441, 4.271, 11.591], [6.426, 0.661, 8.743], [5.594, 0.469, 10.082], [0.459, 2.883, 11.052], [10.016, 9.482, 6.732], [9.395, 3.806, 5.668], [9.634, 2.829, 10.145], [8.243, 5.516, 10.955], [5.152, 10.14, 12.639], [0.58, 0.2, 6.549], [9.49, 1.401, 13.749], [1.262, 1.297, 7.552], [8.175, 3.65, 7.981], [7.003, 2.709, 5.741], [7.118, 3.262, 10.39], [8.155, 3.695, 12.902], [0.353, 3.848, 6.392], [1.536, 0.612, 8.98], [5.041, 6.431, 7.459], [3.164, 0.17, 10.995], [3.737, 4.37, 6.622], [2.665, 7.005, 12.72], [5.783, 1.675, 6.051], [3.136, 2.977, 6.056], [0.18, 3.478, 12.52], [4.432, 2.27, 5.324], [2.111, 8.485, 12.711], [7.929, 3.869, 6.394], [2.594, 4.99, 10.325], [1.637, 0.176, 10.496], [6.676, 9.743, 8.008], [6.801, 7.912, 6.265], [5.627, 1.62, 7.685], [6.175, 0.134, 5.609], [5.938, 4.786, 12.134], [0.434, 5.36, 7.008], [0.163, 8.031, 6.315], [10.24, 8.517, 9.512], [0.678, 9.355, 10.55], [6.956, 6.841, 13.448], [2.203, 6.232, 14.124], [0.928, 6.899, 7.221], [2.892, 5.455, 8.799], [7.207, 5.324, 6.284], [4.71, 0.564, 11.438], [9.518, 2.997, 13.558], [3.909, 4.226, 10.846], [3.138, 7.365, 18.944], [10.297, 3.376, 17.031], [1.483, 0.95, 20.538], [10.227, 9.055, 22.548], [6.792, 7.375, 18.901], [6.63, 8.735, 17.132], [3.23, 2.366, 21.021], [4.966, 7.468, 16.979], [1.079, 9.601, 17.75], [6.732, 0.997, 22.492], [1.325, 4.744, 16.176], [10.228, 7.615, 21.024], [6.614, 10.158, 18.575], [6.355, 4.577, 15.411], [8.38, 6.029, 18.388], [4.979, 8.73, 20.734], [3.31, 10.21, 18.641], [1.63, 0.941, 18.429], [8.567, 4.548, 17.006], [4.98, 10.203, 22.122], [8.49, 6.201, 20.538], [3.229, 0.997, 22.494], [8.476, 8.727, 20.736], [8.511, 0.426, 15.311], [3.233, 2.144, 18.933], [6.467, 4.852, 18.227], [6.726, 9.056, 22.55], [4.979, 3.481, 20.73], [6.731, 6.246, 22.493], [4.98, 4.952, 22.121], [1.637, 5.837, 18.452], [7.057, 9.562, 15.3], [10.232, 6.246, 22.498], [3.23, 6.248, 22.496], [3.23, 9.057, 22.548], [8.49, 0.95, 20.538], [1.482, 6.2, 20.538], [10.232, 0.995, 22.496], [-0.225, 8.448, 16.741], [10.223, 1.891, 18.853], [8.48, 3.478, 20.736], [1.726, 7.092, 16.794], [8.758, 9.789, 17.301], [0.047, 4.626, 18.576], [1.479, 8.728, 20.737], [8.181, 7.265, 16.724], [3.208, 8.753, 17.236], [3.228, 7.617, 21.023], [6.727, 7.617, 21.024], [1.48, 10.202, 22.123], [10.326, 6.83, 15.256], [4.947, 2.297, 16.767], [9.702, 3.772, 14.943], [4.984, 0.954, 20.537], [10.231, 3.806, 22.545], [8.48, 10.201, 22.123], [6.728, 3.807, 22.547], [1.482, 3.478, 20.734], [1.482, 4.952, 22.123], [8.33, 0.834, 18.536], [3.232, 3.806, 22.547], [1.372, 2.082, 16.757], [4.947, 6.054, 18.436], [6.729, 2.368, 21.022], [10.122, 7.268, 18.651], [6.96, 1.785, 15.062], [8.483, 4.952, 22.122], [4.912, 0.957, 18.35], [6.787, 2.154, 18.787], [6.815, 3.224, 16.635], [10.231, 2.365, 21.021], [4.981, 6.202, 20.536], [3.348, 4.916, 18.049], [4.306, 6.878, 12.679], [1.542, 10.241, 13.954], [3.174, 3.23, 15.616], [8.174, 5.738, 14.913], [8.712, 1.915, 16.812], [5.163, 0.474, 14.674], [3.076, 1.349, 14.5], [2.42, 9.156, 15.53], [0.957, 1.36, 11.385], [10.148, 9.705, 15.155]]}, "notes_on_the_results": {"known_limit": "Where our DFT code holds a lanthanide's 4f shell in the core, it uses pslibrary's PAW files with an added f projector. That projector was set by agreement with VASP, so a repeat in VASP isn't wholly independent. "}, "run_times": ["melt and quench of 2 cells with the learned potential PET-MAD, 64 runs (154 atoms): 2,962 to 6,970 s each on 4 vCPUs (AMD EPYC).", "r²SCAN relaxation in our DFT code, 128 runs (154 atoms): 125 to 928 s each on 16 vCPUs (AMD EPYC, Intel Xeon).", "HSE06 single point in our DFT code, 4 runs (154 atoms): 391 to 704 s each on 16 vCPUs (AMD EPYC, Intel Xeon)."]}